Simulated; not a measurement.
{"formula": "MgCdIn2Cl6", "space_group": "P4mm", "property": "refractive index and optical absorption", "method": {"name": "r²SCAN+rVV10 by independent particles, moved to HSE06's gap, without excitons, local fields, phonons or spin–orbit coupling", "program": "dft", "known_error": "In our tests on 54 crystals with direct gaps over 1.2 eV, it missed the refractive index measured below the gap by 3% on average, while Abbe numbers were about a quarter too high, and absorption near the edge was often only half the measured."}, "notes": ["The onsets share the error of HSE06's gap. In our tests on 31 oxides and halides of Zn, Cd, Ga, In, Ge, Sn or Sb, HSE06's gap was nearly always narrower than the measured one, by 0.55 eV on average.", "The remaining notes are on the crystal's structure and ground state.", "The gap of a halide in r²SCAN+rVV10 is typically 25 to 35% too narrow, by our tests."], "caution": "The crystal's structure or ground state is in some doubt; see the notes after the results.", "values": {"refractive_index_at_long_wavelengths": 1.98, "electronic_permittivity": 3.92, "refractive_index_at_589_nm": 2.05, "refractive_index_at_589_nm_by_polarisation": {"across c": 2.05, "along c": 2.04}, "birefringence_at_long_wavelengths": 0.002, "birefringence_at_589_nm": 0.002, "abbe_number": 21, "onset_of_direct_absorption_at_1_per_μm_eV": 4.33, "onset_above_band_gap_eV": 0.89, "onset_of_direct_absorption_at_10_per_μm_eV": 4.62, "direct_absorption_at_589_nm_per_μm": 0, "efficiency_of_an_ideal_solar_cell_0.5_μm_thick_by_direct_absorption_percent": 0.0}, "structure": {"cell": {"a": 7.143, "c": 5.076}, "sites": [["Mg", "1a", 0, 0, 0], ["Cd", "1b", 0.5, 0.5, 0.0028], ["In", "2c", 0.5, 0, 0.5641], ["Cl", "1a", 0, 0, 0.4874], ["Cl", "1b", 0.5, 0.5, 0.496], ["Cl", "4d", 0.2434, 0.2434, 0.9727]], "relaxed_in": "r²SCAN+rVV10", "starting_structure": "a calculated one from the Alexandria database"}, "ground_state": {"method": "r²SCAN+rVV10", "program": "dft", "energy_above_hull_meV_per_atom": 44, "magnetic_order": "none"}, "notes_on_the_results": {"notes": ["Every transition is moved up by 0.51 eV, which makes the least direct gap 3.71 eV, as in HSE06. The band gap in HSE06 is 3.44 eV, and without phonons nothing is absorbed between the two.", "The transition across r²SCAN+rVV10's least direct gap, at Γ, is forbidden or nearly so: its Kane energy 2|p|²/m is under 0.01 eV. The first transition at that point whose mean Kane energy is 1 eV or more lies 1.08 eV higher.", "Direct absorption that is under 1 per μm, but can still matter in a thick piece, begins at the least direct gap of 3.71 eV.", "Some polarisation reaches 1 per μm at 4.30 eV, and at 4.45 eV all of them do, a spread of 0.15 eV. By axis, it is first reached at 4.45 eV across c and 4.30 eV along c.", "Up to 11 eV, the mean ε₂, smoothed by 0.1 eV, has peaks of 5.7 at 5.3 eV and 6.7 at 6.1 eV.", "The remaining notes are on the crystal's structure and ground state.", "The crystal's relaxation moved far from the starting structure."]}, "run_times": {"this_property": ["HSE06 single point with band energies (10 atoms, 54 k-points, bands at 4 k-points): 21 s on 16 vCPUs (Intel Xeon).", "r²SCAN+rVV10 single point with independent-particle optics (10 atoms, 72 k-points, 36-point k-mesh for the optics, 97 bands, k·p interpolation between the k-points): 64 s on 4 vCPUs (Intel Xeon).", "r²SCAN+rVV10 single point with independent-particle optics (10 atoms, 72 k-points, 1 k-point for the optics, 21 empty bands): 29 s on 4 vCPUs (Intel Xeon).", "Together these used 12 vCPU-minutes."]}}